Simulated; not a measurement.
{"material": "amorphous Si₃N₄", "defect": "interstitial H", "method": "These results are calculated by density functional theory, in the hybrid HSE06 unless a key names another functional. The film is modelled by 6 periodic cells, with no surface, which were chosen from 32 for a low energy, a wide gap and few dangling bonds. First learned NEP potentials quenched them from the melt at about 20 K/ps and a chosen density, with springs against gas molecules, and the learned PET-MAD-S 1.6 annealed those. r²SCAN then aged each by keeping whichever of over 100 local disturbances lowered it, and r²SCAN+rVV10 relaxed it to zero stress. Plain r²SCAN then relaxed its atoms once more. Each site is a random hollow of a cell. The film only relaxes about the defect, and isn't melted or annealed with it, so an impurity that was there during growth may be bonded otherwise. The search can move the defect by a bond or more, and to another place at each charge. Our plane-wave PAW DFT code relaxed each charge at fixed volume and spin, first in r²SCAN (500 eV) from distorted starts and from the neighbouring charges' structures, and then in HSE06 (450 eV) from the best of those, at Γ. Spin–orbit coupling and zero-point motion are left out. Charged cells have Kumagai and Oba's correction, and vertical levels that of Gake et al., both in our own code, with the film's dielectric constants from perturbation theory in r²SCAN, at Γ in one to three of its cells.", "known_error": "In our tests, mostly on vacancies, H and main-group guests in oxides and nitrides, a site's thermodynamic level in HSE06 moved by 0.05 eV in VASP at the same structures (root mean square), by 0.2 in a cell four times as large, and by 0.2 with 60% more starts, which moved a mean of six sites by 0.1. Most hardly moved, and a few by 1 eV or more. Those starts moved HSE06's vertical levels by 0.4 eV, and formation energies in both HSE06 and r²SCAN by 0.2, apart from two sites in Si₃N₄. Where we compared them, HSE06's gaps of such cells lay from about 1.5 eV under measured ones (SiO₂ and AlN) to about 1 over (Nb₂O₅), so whether a level near an edge is in a real film's gap isn't settled.", "check_against_measurements": "We found no measured level of an identified defect in an amorphous nitride. In HSE06, eleven vertical levels in amorphous oxides were 0.9 eV from measured absorption, photoemission and detrapping energies (root mean square), which misses our bar of 0.6, though an absorption also has the attraction that these leave out. The error in a change was 1.2 eV, against 2.1 for predicting none. HSE06's thermodynamic levels in two silicate glasses failed against redox potentials in melts: under 80% of pairs were in order, and changes were worse than predicting none. A melt compensates each charge and these cells don't, and the errors follow the defect's charge, by about 1 eV for each unit.", "definitions": "A level is the Fermi level at which two relaxed charges are equal in energy, whatever barrier lies between them. A vertical level keeps the atoms of its first charge, and has no attraction between electron and hole. Each method's edges are its own highest filled and lowest empty levels of the same cell with nothing added. They can be tail states, and they and the film's own traps can lie on the miscoordinated atoms that a fast quench leaves. U is the level at which a charge gains an electron less that at which it loses one. It is given only at sites where every carrier is on or beside the defect, so its mean needn't be the difference of the mean levels. A carrier counts as spread if under about half of it lies in a sphere of 15 atoms' volume. So small a cell can't hold a shallow, hydrogen-like state. A state with no unpaired electron is spin-restricted. Each method has its own state of each charge, which is the lowest that it found, except that one with a spread carrier has to be 0.7 eV lower to count, and one with a carrier trapped elsewhere 0.5 eV. Charges that weren't tried can be lower, as the film itself can trap further carriers. A bond is any contact within 0.45 Å of the covalent radii's sum that no third atom bridges at over 80°. Formation energies have the Fermi level at the method's own valence edge, and exchange atoms with H₂ molecules. They leave out what the glass itself gained, where undoing the defect shows a gain. An atom's spin or share is that in its Voronoi cell.", "charges_tried": ["+1", "0", "−1"], "site": "1 of 12", "place_angstrom": [0.34, 2.61, 1.23], "the_host_cells_atoms_by_number_of_bonds_in_r2scan": {"N": {"2": 2, "3": 59, "4": 3}, "Si": {"4": 47, "5": 1}}, "structure_before_relaxing_made_from_the_r2scan_host": {"lattice_angstrom": [[10.575, -0.064, 0.261], [-0.064, 10.598, 0.263], [0.263, 0.264, 11.013]], "positions_angstrom": {"N1": [5.86, 10.84, 11.1], "N2": [1.04, 10.21, 10.11], "N3": [1.37, 6.85, 0.72], "N4": [6.43, 2.37, 1.78], "N5": [6.8, 9.66, 8.43], "N6": [8.39, 6.2, 10.45], "N7": [9.11, 1.7, 3.11], "N8": [3.41, 5.21, 10.64], "N9": [2.42, 2.71, 6.55], "N10": [6.67, 8.37, 11.04], "N11": [2.14, 8.82, 8.37], "N12": [4.31, 4.57, 7.54], "N13": [10.57, 7.93, 3.21], "N14": [2.46, 6.14, 8.75], "N15": [5.8, 4.85, 0.33], "N16": [7.61, 4.13, 3.67], "N17": [10.26, 10.36, 1.89], "N18": [6.0, 1.8, 7.98], "N19": [4.03, 0.7, 6.29], "N20": [7.78, 2.88, 6.27], "N21": [1.61, 2.52, 3.01], "N22": [7.38, 2.46, 10.07], "N23": [0.66, 5.0, 5.82], "N24": [8.38, 9.47, 3.97], "N25": [6.26, 0.21, 5.34], "N26": [8.85, 6.24, 7.53], "N27": [10.48, 2.3, 5.57], "N28": [8.78, 1.52, 8.12], "N29": [8.35, 6.68, 4.36], "N30": [3.2, 0.76, 8.81], "N31": [2.04, 1.33, 0.42], "N32": [7.31, 10.53, 1.84], "N33": [10.16, 8.44, 5.83], "N34": [1.06, 0.19, 6.83], "N35": [1.49, 5.61, 3.24], "N36": [4.04, 6.52, 1.69], "N37": [0.43, 5.0, 10.42], "N38": [5.37, 7.15, 4.33], "N39": [10.44, 2.09, 10.45], "N40": [3.53, 3.65, 1.97], "N41": [6.86, 6.54, 2.11], "N42": [10.54, 3.8, 8.13], "N43": [7.3, 8.27, 6.18], "N44": [0.49, 6.99, 7.58], "N45": [6.46, 5.39, 5.93], "N46": [9.54, 5.72, 2.01], "N47": [3.12, 4.54, 4.73], "N48": [3.68, 8.89, 10.78], "N49": [2.29, 3.32, 9.22], "N50": [8.63, 10.54, 10.34], "N51": [7.07, 4.43, 8.45], "N52": [9.64, 9.11, 8.41], "N53": [4.94, 8.86, 2.1], "N54": [4.69, 2.59, 10.42], "N55": [8.99, 0.14, 5.95], "N56": [4.15, 0.78, 2.23], "N57": [5.3, 2.98, 5.49], "N58": [2.66, 7.0, 5.89], "N59": [3.76, 9.32, 4.57], "N60": [6.28, 6.78, 8.38], "N61": [2.3, 9.06, 2.24], "N62": [4.75, 8.52, 6.75], "N63": [8.3, 3.71, 0.99], "N64": [0.56, 10.64, 4.13], "Si65": [5.8, 1.62, 9.67], "Si66": [0.72, 9.53, 2.73], "Si67": [7.63, 9.87, 5.49], "Si68": [2.42, 4.09, 3.21], "Si69": [3.72, 9.75, 2.94], "Si70": [4.95, 8.96, 0.35], "Si71": [2.12, 7.3, 7.59], "Si72": [2.7, 9.78, 9.67], "Si73": [0.77, 0.85, 11.01], "Si74": [4.17, 4.9, 0.93], "Si75": [7.39, 2.81, 8.03], "Si76": [10.58, 10.13, 5.98], "Si77": [6.89, 6.89, 5.23], "Si78": [8.92, 1.62, 9.87], "Si79": [9.34, 8.07, 4.35], "Si80": [0.84, 3.38, 6.35], "Si81": [9.26, 5.02, 0.46], "Si82": [5.87, 5.29, 7.54], "Si83": [10.4, 5.42, 7.49], "Si84": [5.35, 7.23, 2.63], "Si85": [7.79, 5.95, 8.82], "Si86": [7.97, 2.89, 2.5], "Si87": [0.63, 3.56, 9.45], "Si88": [6.81, 3.87, 5.22], "Si89": [6.26, 8.34, 7.6], "Si90": [1.91, 5.74, 4.95], "Si91": [9.7, 7.76, 7.34], "Si92": [5.56, 1.5, 6.33], "Si93": [8.32, 10.19, 8.65], "Si94": [6.71, 3.36, 0.37], "Si95": [8.81, 0.06, 2.5], "Si96": [3.34, 4.7, 8.97], "Si97": [7.46, 9.94, 11.36], "Si98": [8.1, 5.7, 3.0], "Si99": [3.16, 2.06, 9.98], "Si100": [0.45, 6.52, 2.19], "Si101": [6.74, 6.39, 0.4], "Si102": [1.89, 6.0, 10.43], "Si103": [9.05, 1.78, 6.37], "Si104": [2.88, 2.01, 1.82], "Si105": [3.81, 3.69, 6.05], "Si106": [0.2, 1.76, 3.68], "Si107": [4.66, 10.0, 5.84], "Si108": [2.61, 1.06, 7.12], "Si109": [0.65, 9.73, 8.48], "Si110": [2.79, 7.73, 1.17], "Si111": [4.08, 7.78, 5.33], "Si112": [5.81, 0.81, 1.54], "H113": [0.34, 2.61, 1.23]}}, "gap_in_hse06_ev": 4.44, "gap_in_r2scan_ev": 3.48, "levels": [{"charges": "+1/0", "above_valence_edge_in_hse06_ev": 3.15, "below_conduction_edge_in_hse06_ev": 1.28, "above_valence_edge_in_r2scan_ev": 2.34, "notes_on_hse06": ["Here a carrier lies mainly on the film's atoms beyond the defect's first neighbours at charge 0, in a trap that the film has anyway or that the defect made."]}, {"charges": "0/−1", "above_valence_edge_in_hse06_ev": 2.17, "below_conduction_edge_in_hse06_ev": 2.27, "above_valence_edge_in_r2scan_ev": 1.55, "notes_on_hse06": ["Here a carrier lies mainly on the film's atoms beyond the defect's first neighbours at charge 0, in a trap that the film has anyway or that the defect made."]}, {"charges": "+1/−1", "above_valence_edge_in_hse06_ev": 2.66, "below_conduction_edge_in_hse06_ev": 1.78, "above_valence_edge_in_r2scan_ev": 1.95}], "states_in_hse06": [{"charge": "+1", "unpaired_electrons": 0, "carriers": "on or beside the defect", "lowest_of_the_charges_tried_at_fermi_levels": "below 2.66 eV", "formation_energy_in_hse06_ev": -2.07, "formation_energy_in_r2scan_ev": -1.3, "correction_included_in_hse06_ev": 0.2, "bonds_of_the_added_H": "N at 1.02 Å", "unpaired_electrons_tried_in_either_method": [0], "starts": {"HSE06": 1, "r²SCAN": 24}, "largest_force_ev_per_angstrom": 0.022, "relaxed_positions_of_atoms_that_moved_over_0.15_angstrom": {"N21": [1.16, 2.82, 2.96], "N54": [4.57, 2.41, 10.62], "N56": [4.3, 0.73, 2.13], "Si99": [3.05, 2.02, 9.86], "Si104": [3.48, 1.98, 1.21], "Si106": [0.04, 1.81, 3.75], "Si112": [5.96, 0.71, 1.54], "H113": [1.06, 2.7, 1.96]}}, {"charge": "0", "unpaired_electrons": 1, "carriers": "some trapped elsewhere in the film", "formation_energy_in_hse06_ev": 1.08, "formation_energy_in_r2scan_ev": 1.05, "bonds_of_the_added_H": "N at 1.02 Å", "atoms_with_most_spin": [{"atom": "Si112", "spin": 0.59, "from_the_added_atom_angstrom": 5.3, "bonds": "N at 1.70, N at 1.78, N at 1.80 Å"}], "other_minima": [{"uncorrected_energy_over_this_in_hse06_ev": 0.57, "unpaired_electrons": 1, "carriers": "on or beside the defect"}, {"uncorrected_energy_over_this_in_hse06_ev": 1.56, "unpaired_electrons": 1, "carriers": "on or beside the defect"}], "unpaired_electrons_tried_in_either_method": [1], "starts": {"HSE06": 3, "r²SCAN": 25}, "largest_force_ev_per_angstrom": 0.02, "relaxed_positions_of_atoms_that_moved_over_0.15_angstrom": {"N1": [5.87, 10.66, 10.87], "N4": [6.46, 2.43, 1.92], "N18": [5.89, 1.85, 8.1], "N21": [1.17, 2.82, 2.98], "N54": [4.56, 2.42, 10.62], "Si65": [5.8, 1.54, 9.8], "Si99": [3.05, 2.02, 9.87], "Si104": [3.5, 1.96, 1.2], "Si106": [0.04, 1.81, 3.76], "Si112": [6.05, 0.82, 2.28], "H113": [1.1, 2.64, 1.98]}}, {"charge": "−1", "unpaired_electrons": 0, "lowest_of_the_charges_tried_at_fermi_levels": "above 2.66 eV", "formation_energy_in_hse06_ev": 3.25, "formation_energy_in_r2scan_ev": 2.6, "correction_included_in_hse06_ev": 0.17, "bonds_of_the_added_H": "Si at 1.48 Å", "unpaired_electrons_tried_in_either_method": [0], "starts": {"HSE06": 1, "r²SCAN": 18}, "largest_force_ev_per_angstrom": 0.015, "relaxed_positions_of_atoms_that_moved_over_0.15_angstrom": {"N32": [7.19, 10.39, 1.92], "N39": [10.55, 2.06, 10.33], "Si78": [8.89, 1.61, 10.3], "H113": [-2.01, 1.47, 0.5]}}]}